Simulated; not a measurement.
{"formula": "HfGe", "space_group": "Fm-3m", "property": "phonon-limited electrical resistivity", "method": {"name": "Harmonic phonons and their coupling to the electrons by linear response in PBEsol, with spin–orbit coupling, and then the Boltzmann equation, whose result our own script scales to the converged plasma energy", "program": "dft", "known_error": "In our tests on 16 heavy metals it gave 0.6 to 1.3 times the measured resistivities, and typically 0.85 times."}, "notes": ["The mesh of phonons stands for a supercell 15 Å wide. The electrons' smearing of 0.4 eV, with which the phonons were calculated, can hide a weak charge-density wave. For the sums over the Fermi surface, the phonons and their coupling were interpolated onto a much denser mesh.", "The wire is a square one along an edge of the cubic cell, whose walls scatter every electron diffusely. Wires in other directions may differ: in our two tests on cubic metals, they gave up to 7% more in NiAl, and about twice as much in ReO₃.", "In our tests on 19 superconductors, which were without spin–orbit coupling, λ in PBEsol missed the value inferred from experiment by a factor of 1.4 on average.", "It's in PBEsol since we don't run r²SCAN's linear response with spin–orbit coupling."], "caution": "Some of these results are doubtful; see the notes after them.", "values": {"resistivity_300K_microohm_cm": 48, "resistivity_rise_300K_percent_per_K": 0.36, "resistivity_77K_microohm_cm": 8.5, "resistivity_of_8nm_wire_along_best_of_three_axes_300K_microohm_cm": 100, "current_weighted_mean_free_path_300K_nm": 13, "drude_lifetime_300K_fs": 24, "electronic_thermal_conductivity_by_wiedemann_franz_300K_W_per_m_K": 15, "plasma_energy_eV": 2.1, "root_mean_square_fermi_speed_1e6_m_per_s": 0.42, "states_of_both_spins_at_fermi_level_per_eV_per_atom": 0.18, "electron_phonon_coupling_lambda": 0.19, "transport_electron_phonon_coupling": 0.18, "phonon_energy_below_which_half_of_the_transport_coupling_lies_meV": 10, "phonon_energy_below_which_half_of_the_resistivity_at_77K_lies_meV": 8.3}, "measured": ["Measured on HfGe (Pnma): resistivity 160 μΩ cm (polycrystal, 293 K, four-probe)."], "structure": {"cell": {"a": 5.417}, "sites": [["Hf", "4a", 0, 0, 0], ["Ge", "4b", 0.5, 0.5, 0.5]], "relaxed_in": "r²SCAN", "starting_structure": "a calculated one from the Open Quantum Materials Database"}, "ground_state": {"method": "r²SCAN", "program": "dft", "energy_above_hull_meV_per_atom": 6, "magnetic_order": "none"}, "notes_on_the_results": {"notes": ["A separate calculation in r²SCAN, without spin–orbit coupling, gave 24 μΩ cm at 300 K, so either value may be well off.", "The values aren't for the structure given, but for the one to which it relaxes again in PBEsol without spin–orbit coupling, where its volume is 2.6% smaller.", "The density of states is averaged over much less than 0.1 eV, and a mean over that range differs from it.", "In μΩ cm, the resistivity is 1207 times the transport coupling, λ_tr, over the square of the plasma energy in eV, times 0.96 for how fully 300 K excites the phonons, and times 0.96 for the rest: the current favours the states that scatter least, and the bands change within kT of the Fermi level. The rise with temperature and the value at 77 K are by Ziman's formula, which at 77 K lay 10 to 80% above the full Boltzmann equation in our tests.", "The mean free path isn't scaled to the converged plasma energy, and its convergence with the mesh for the Fermi surface wasn't checked. With an eighth of the points on the mesh for the Fermi surface, the resistivity comes out 4% lower, and the wire's differs by 1%. The full mesh's density of states is within 3% of the converged one. The phonons' own mesh wasn't refined."]}, "run_times": {"this_property": ["PBEsol single point (2 atoms, 6×6×6 k-mesh): 4 s on 4 vCPUs (Intel Xeon).", "PBEsol relaxation, 2 runs (2 atoms, 4 steps): 7 s (13×13×13 k-mesh) and 9 s (5,488 k-points) on 4 vCPUs (Intel Xeon).", "PBEsol+SOC DFPT electron–phonon coupling with its ground state, Boltzmann resistivity and Eliashberg equations (2 atoms, 12×12×12 k-mesh, 4×4×4 q-mesh, 26×26×26 fine k- and q-mesh): 5.4 min on 60 vCPUs (Intel Xeon).", "Together these used 5.4 vCPU-hours."]}}